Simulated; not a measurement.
{"formula": "Ni5Pt6Zn", "space_group": "Cmmm", "property": "magnetocrystalline anisotropy and orbital moments", "method": {"name": "r²SCAN with spin–orbit coupling, in the projected form, by second variation, summed by tetrahedra, without the spins' canting", "program": "dft", "known_error": "On 20 ferromagnetic metals in our tests, given their measured structures and orders, it had the measured easy direction for 16 and the anisotropy constant within a factor of two for 10, but another order can reverse its sign. r²SCAN has no unique form for spins that can tilt. On 60 random magnets with small cells, in the DFT code but with smearing, older PAW data and coarser k-meshes, the spin–orbit part in its multicollinear form, which we trust less, differed from the projected form's by a median of 21%, and had the other sign for 6."}, "notes": ["The anisotropy field is 2K/M, the magnetic hardness is √(K/μ₀M²), and the bound on the energy product is for a coercivity as large as that field.", "With so heavy an element, second variation can be a third off a self-consistent result.", "The anisotropy is for 0 K, and includes the dipolar energy. We haven't tested the orbital moments against measurements.", "An element's sites are numbered as they come in the structure.", "The remaining notes are on the crystal's structure and ground state.", "r²SCAN can give a metal moments that are too large, or that the real one lacks, and can choose the wrong order."], "structure": {"cell": {"a": 3.859, "b": 11.572, "c": 7.147}, "sites": [["Ni", "2a", 0, 0, 0], ["Ni", "4i", 0, 0.3327, 0], ["Ni", "4j", 0, 0.3316, 0.5], ["Pt", "4l", 0, 0.5, 0.2443], ["Pt", "8n", 0, 0.1676, 0.2487], ["Zn", "2d", 0, 0, 0.5]], "relaxed_in": "r²SCAN", "starting_structure": "a calculated one from the Alexandria database"}, "values": {"anisotropy_constant_MJ_per_m3": 1.1, "anisotropy_energy_meV_per_magnetic_atom": 0.22, "easy_axis": "a", "hard_axis": "c", "direction_is_clear_of_the_k_point_error": true, "anisotropy_field_T": 5.7, "magnetic_hardness_parameter": 2.45, "bound_on_the_energy_product_kJ_per_m3": 46, "spin_magnetisation_T": 0.48, "orbital_moments_μB": {"spins along a": {"Ni1": 0.033, "Ni2": 0.023, "Ni3": 0.007, "Pt1": 0.09, "Pt2": 0.098}, "spins along b": {"Ni1": 0.033, "Ni2": 0.024, "Ni3": 0.006, "Pt1": 0.079, "Pt2": 0.103}}}, "ground_state": {"method": "r²SCAN", "program": "dft", "energy_above_hull_meV_per_atom": 7, "magnetic_order": "ferromagnetic"}, "notes_on_the_results": {"notes": ["Spin–orbit coupling is added to the collinear state by second variation. In r²SCAN the spin moments within atomic spheres are Ni1 1.08, Ni2 1.01, Ni3 0.96, Pt1 0.32, Pt2 0.34 μB. The magnetic atoms are taken to be those of Ni1, Ni2 and Ni3.", "The easiest direction is a. Spins along b cost 0.219 meV per magnetic atom more, and along c, the hardest, 0.242. The barrier between the first two is K = 1.10 MJ/m³, to within about 0.16 from the k-points and how they are summed.", "In meV per magnetic atom, the energy along b less that along a is made of +0.256 from spin–orbit coupling in second variation with smearing, −0.037 from removing the smearing and +0.000 from the dipolar fields between the atoms (without a sample's shape). Half the change in each element's spin–orbit energy is Ni +0.072, Pt +0.159, Zn −0.002. That splits what two elements cause together equally between them, and would add up to the first part if second order were exact.", "Orbital moments are means over a site's atoms, projected on orthogonalised (Löwdin) atomic orbitals, in second variation, and positive where parallel to the atom's spin.", "The dipolar part is summed over the spin density of the run without spin–orbit coupling. It leaves out each atom's field on itself, taking an atom to be all the points that lie nearest to it.", "In its projected form, r²SCAN sees the spin density only along the direction that is being tested, so a tilt of the spins away from that direction has no exchange field. Symmetry lets the spins cant when they lie along some of these directions. The projected form leaves out the energy of that canting, which can exceed the whole anisotropy, and reverse its sign.", "The finest k-mesh has 8,100 points. The directions' energies are summed on it by tetrahedra, which have no smearing but converge more slowly with the k-mesh. The density, the spin and orbital moments and the elements' shares have a Gaussian smearing of 0.1 eV. The PAW data and the cutoff, of 627 eV, are the defaults of the DFT code."]}, "run_times": {"this_property": ["r²SCAN single point (12 atoms, 300 k-points, spin-polarised): 41 s on 8 vCPUs (Intel Xeon).", "NumPy and SciPy, dipolar sum over the spin density: 6 s on 8 vCPUs (Intel Xeon).", "r²SCAN single point with force-theorem magnetic anisotropy, continued from the converged state, 2 runs (12 atoms, 300 k-points, spin-polarised): 5.4 min (2,400-point k-mesh for the non-self-consistent bands) and 12 min (8,100-point k-mesh for the non-self-consistent bands) on 8 vCPUs (Intel Xeon).", "Together these used 2.4 vCPU-hours."]}}